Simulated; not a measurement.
{"material": "amorphous Hf₆₈Si₃₂ oxide", "nominal_atomic_percent": {"Hf": 22.67, "O": 66.67, "Si": 10.67}, "how_its_cells_were_made": "The learned potential PET-MAD-S 1.6 cooled 6 melts of about 102 atoms (starting temperature 4300 to 4400 K) at 94 to 98 K/ps, with its pressure corrected to DFT's, to 45% of their starting temperature, and then to 300 K in a few ps. VASP, in r²SCAN+rVV10 without spin, then relaxed each glass's atoms and volume at 0 K. Springs kept the hot anions from pairing. So fast a quench leaves more disorder than a real glass has, and the composition may really crystallise or unmix.", "cell": "Number 3 of 6. One cell's values scatter about the glass's.", "atoms_in_the_cell": {"Hf": 23, "O": 68, "Si": 11}, "structure": {"method": "A learned potential's quench, last relaxed in r²SCAN+rVV10 by our DFT code.", "cubic_cell_side_angstrom": 10.989, "positions_angstrom": {"Hf": [[4.41, 8.33, 2.63], [10.5, 5.73, 4.24], [9.8, 5.55, 0.22], [2.42, 6.05, 0.6], [9.22, 4.83, 7.41], [3.89, 3.73, 6.74], [3.14, 6.15, 8.29], [5.93, 5.45, 1.71], [0.06, 0.01, 8.51], [6.67, 8.16, 10.71], [3.0, 9.24, 10.58], [6.71, 2.37, 3.29], [2.37, 8.98, 5.93], [0.98, 3.07, 2.57], [7.09, 1.85, 6.76], [3.24, 5.94, 4.47], [10.56, 8.56, 10.7], [6.8, 4.77, 9.1], [1.2, 3.28, 8.96], [8.78, 7.96, 2.36], [3.27, 0.66, 7.65], [4.07, 3.44, 10.3], [5.93, 9.73, 7.3]], "O": [[6.77, 1.18, 1.39], [1.34, 1.51, 8.02], [1.37, 6.37, 4.41], [7.27, 6.02, 7.57], [7.26, 8.44, 6.46], [2.2, 2.3, 10.77], [7.15, 9.58, 9.05], [3.85, 5.77, 6.34], [6.6, 6.02, 10.69], [0.45, 6.64, 0.17], [8.89, 0.43, 7.87], [2.75, 7.35, 9.84], [3.29, 1.8, 5.89], [10.62, 3.67, 7.87], [2.72, 10.71, 1.01], [4.02, 9.97, 6.58], [10.64, 2.01, 1.56], [10.54, 7.45, 8.83], [10.57, 8.8, 6.58], [5.7, 3.2, 6.47], [9.94, 7.83, 4.14], [9.85, 5.91, 2.26], [8.76, 7.4, 0.22], [6.27, 4.33, 3.73], [1.02, 9.53, 4.6], [8.85, 5.23, 9.4], [1.76, 7.46, 7.18], [3.34, 0.12, 9.63], [5.56, 0.7, 7.73], [9.42, 10.33, 4.86], [3.6, 8.09, 4.49], [6.91, 10.79, 5.79], [2.08, 4.56, 7.56], [3.55, 2.61, 8.47], [4.93, 8.92, 10.3], [1.04, 9.69, 9.86], [4.47, 1.8, 0.43], [5.15, 7.67, 7.59], [7.49, 0.27, 3.33], [10.32, 8.94, 1.62], [5.91, 7.58, 1.49], [7.75, 2.28, 4.96], [5.27, 10.1, 2.36], [3.41, 3.88, 4.6], [4.92, 1.8, 3.76], [10.52, 6.18, 6.46], [7.54, 9.55, 1.06], [10.96, 3.89, 10.74], [6.16, 3.11, 10.06], [7.52, 1.01, 10.09], [4.27, 4.98, 0.63], [4.76, 4.9, 8.67], [7.87, 3.39, 7.84], [6.72, 3.51, 1.44], [6.16, 6.4, 5.26], [4.39, 6.22, 2.87], [10.67, 1.52, 9.86], [2.29, 1.84, 3.34], [2.42, 4.81, 9.94], [7.52, 8.87, 3.72], [8.58, 5.16, 5.16], [10.98, 3.84, 4.02], [1.67, 10.29, 7.32], [9.52, 10.09, 9.87], [7.49, 6.28, 2.96], [8.66, 2.96, 0.14], [2.94, 7.99, 1.33], [1.81, 4.76, 1.97]], "Si": [[10.5, 9.14, 4.96], [0.08, 7.43, 7.34], [3.13, 0.98, 0.1], [3.48, 2.24, 4.32], [7.19, 5.51, 4.37], [6.74, 10.63, 1.98], [6.42, 7.09, 6.71], [7.12, 2.28, 0.17], [8.2, 10.84, 9.25], [7.82, 10.21, 4.57], [10.2, 2.45, 0.08]]}}, "density": {"method": "The volume that VASP's r²SCAN+rVV10 gave after the learned potential's quench.", "known_error": "It was 4% from the measured density (root mean square) in 45 oxide glasses and dense films.", "g_per_cm3": 6.89}, "thermal_conductivity": {"method": "Calculated by the harmonic theory of Allen and Feldman, in r²SCAN+rVV10 without spin, by our plane-wave PAW DFT code. That relaxed the cell's atoms again at its volume, to 0.003 eV/Å, and found its force constants by perturbation theory, at 500 eV and Γ. They were interpolated to 4×4×4 wavevectors, with the long-ranged forces of the Born charges. A mode's diffusivity sums its couplings to the others by the heat flux, and we gave that sum's delta function a Gaussian's standard deviation of 1.2 meV, which is four spacings of the lower half of the modes. The modes have Bose–Einstein statistics, and the structure is frozen at every temperature. Anharmonicity, the long free paths of sound waves, any electrons' heat and a film's interfaces are left out.", "known_error": "It usually reads low, and it failed its check on films. For about 55 bulk oxide glasses at room temperature, it gave a median 0.8 of the measured value, and 0.65 to 1.1 for eight in ten. About a quarter of those were measured as diffusivities, which we multiplied by our own heat capacities. For 19 oxide and nitride films the median was 0.8 too, but that range was 0.5 to 1.6, and it predicted the changes between one laboratory's films no better than assuming none. In–Zn and In–Ga–Zn oxides read 0.45 to 0.75, and no oxide of Hf or Zr could be checked. Other temperatures are nearly unchecked, and the cold values can be much lower still, as Si₃N₄'s was at 100 K.", "at_300_k_w_per_m_k": 0.702, "along_x_y_and_z_at_300_k_w_per_m_k": [0.697, 0.711, 0.696], "by_temperature_w_per_m_k": {"100 K": 0.361, "150 K": 0.487, "200 K": 0.581, "250 K": 0.65, "300 K": 0.702, "400 K": 0.769, "500 K": 0.809, "600 K": 0.833}}, "dielectric_response": {"method": "Perturbation theory in r²SCAN+rVV10 by our DFT code, on a shifted 2×2×2 mesh, with the ions' part from the harmonic modes at Γ. One soft mode can dominate that part in a cell.", "known_error": "These weren't themselves checked against measurements. In 356 oxide cells both constants were a median 2% above those of a method in VASP, whose static constant erred by about 25% against measured oxides. That one was 1.6 to 1.8 times too high for five of nine films with much La or Zr, and only 0.4 to 0.6 of the four highest measured constants, those of Nb₂O₅, SrTa₂O₆, LaLuO₃ and a bismuth borate.", "electronic_dielectric_constant": 3.55, "static_dielectric_constant": 14.0, "mean_born_charges_e": {"Hf": 4.78, "O": -2.18, "Si": 3.48}}, "run_times": ["r²SCAN+rVV10 relaxation, perturbation theory with a field and Allen–Feldman sums in our DFT code (102 atoms): 845 s on 16 vCPUs (AMD EPYC)."]}